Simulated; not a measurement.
{"formula": "HgRh2Se4", "space_group": "Fd-3m", "property": "point defect", "of": {"defect": "Ni on Rh's site"}, "method": {"name": "HSE06 supercell at one k-point, with the atoms held where r²SCAN left them after a search in PBEsol, and corrected for its size", "program": "VASP 6.6.1, with our DFT code for the band gap and the permittivities, our DFT code for the step to the valence-band top, and pydefect 0.10.1 for the correction", "known_error": "Twelve levels of V to Ni in five semiconductors, none an oxide or halide, lay 0.2 eV too near the valence band on average and up to 0.75. Any check of this hybrid's levels against measurement, here or in the notes, used r²SCAN's step from the supercell's highest filled level to the valence-band top. None was repeated with the hybrid's own step, which is used here. That step is calculated in our DFT code, and is taken to be the same in VASP."}, "notes": ["Charges from +1 to −3 were calculated, in a supercell of 56 atoms whose images lie 10.7 Å apart. There, at one mean-value k-point, away from Γ, VASP relaxed 24 defect structures with PBEsol, and then, with r²SCAN, the best at each charge that the defect held. A relaxation stops, often at its first step in the second functional, once it is predicted to gain under 4 meV more in the first or 8 meV in the second, and that gain is counted. One that runs out of steps may have up to 50 meV left. The size correction (after Kumagai and Oba) uses a static permittivity of 19.0, from our DFT code's perturbation theory with r²SCAN. That functional gives this crystal a direct gap of only 0.50 eV, so the permittivity is a rough one, from a coarse k-mesh that avoids the points of high symmetry.", "Where Ni has a partly filled d or f shell, its levels are less sure, since its structures and spins come from semilocal functionals, and a hybrid too can misplace such a shell. This method has missed carriers that trap themselves on low-spin Co in its oxides, so it may miss one on Rh here, and a level near a band edge may in truth be deeper.", "Only the nearest neighbours are listed, so longer bonds may be left out."], "caution": "The crystal's structure or ground state is in some doubt; see the notes after the results.", "values": {"host_band_gap_eV": 0.95, "stable_charges": [0, -1], "transition_levels": [{"charges": "0/-1", "above_valence_band_eV": 0.23, "below_conduction_band_eV": 0.72}]}, "structure": {"origin_choice": 2, "cell": {"a": 10.717}, "sites": [["Hg", "8a", 0.125, 0.125, 0.125], ["Rh", "16d", 0.5, 0.5, 0.5], ["Se", "32e", 0.268, 0.268, 0.268]], "relaxed_in": "r²SCAN", "starting_structure": "a calculated one, made by putting other elements into a structure from the Materials Project or the Crystallography Open Database and relaxing it with the learned potential PET-OMat"}, "ground_state": {"method": "r²SCAN", "program": "our DFT code", "energy_above_hull_meV_per_atom": 2, "magnetic_order": "none"}, "notes_on_the_results": {"notes": ["VASP then ran HSE06 on three of the defect's structures and on the perfect cell, with the atoms held. Those are the states that were stable in r²SCAN or might become so, with any other spin that lay lowest in PBEsol but that neither of the two could hold, and the hybrid hasn't tested any other charge. The valence-band top is the perfect cell's highest level, moved by HSE06's own step from its k-point to the true top, and the gap of 1.0 eV is HSE06's by our DFT code. These values leave out spin–orbit coupling, which narrows the ground state's gap by 0.09 eV. The step from the perfect cell's highest filled level to the valence-band top is 0.05 eV, by two HSE06 runs in our DFT code on r²SCAN's structures: the perfect supercell at its one k-point, and the crystal's own cell on a k-mesh. Having only one k-point shifts that level, usually downwards through the exact exchange, and counting the step from it cancels that error.", "As the Fermi level rises through the gap, the defect's charge goes from 0 to −1. (0/−1) lies 0.23 eV above the valence-band top and 0.72 eV below the conduction-band bottom. No positive state was found to be stable in the gap (though the crossing (+1/0) lies only 0.06 eV inside the valence band).", "Counting from the valence-band top, the study from r²SCAN's energies, in the same gap, has (+1/−1) at 0.43 eV. Not all of that study's levels are settled.", "At a charge of −1, with two unpaired electrons and 76% of the atoms' spin on one Ni, it has 6 Se at 2.48 Å, where Rh had 6 Se at 2.50 Å. At a charge of 0, with one unpaired electron and 74% of the atoms' spin on one Ni, it has 6 Se at 2.45 to 2.50 Å, where Rh had 6 Se at 2.50 Å.", "The remaining notes are on the crystal's structure and ground state.", "In r²SCAN, a gap as narrow as this crystal's is often half the real one, or less."]}, "run_times": {"this_property": ["Our DFT code, r²SCAN single point (14 atoms, 3×3×3 k-mesh): 9 s on 4 vCPUs (Intel Xeon).", "Our DFT code, HSE06 single point with band energies (14 atoms, 4×4×4 k-mesh, bands at 2 k-points): 2.0 min on 16 vCPUs (Intel Xeon).", "Our DFT code, HSE06 single point (14 atoms, 4×4×4 k-mesh): 22 s on 16 vCPUs (AMD EPYC).", "Our DFT code, r²SCAN single point with band energies (14 atoms, 4×4×4 k-mesh, bands at 4 k-points): 17 s on 4 vCPUs (Intel Xeon).", "Our DFT code, r²SCAN DFPT permittivity and Born charges with their ground state (14 atoms, 3×3×3 k-mesh): 8.6 min on 4 vCPUs (Intel Xeon).", "Our DFT code, r²SCAN DFPT Γ-point phonons with their ground state (14 atoms, 3×3×3 k-mesh): 14 min on 16 vCPUs (Intel Xeon).", "pydefect, finite-size charge corrections, 26 runs: 2 to 3 s each on 4 vCPUs, summing to 55 s.", "Our DFT code, HSE06 single point of the perfect supercell for the step to the valence-band top (56 atoms, 1 k-point): 23 s on 16 vCPUs (Intel Xeon).", "Our DFT code, HSE06 single point with band edges for the step to the valence-band top (14 atoms, 80 k-points): 1.8 min on 16 vCPUs (Intel Xeon).", "Its runs, timed or not, include those on the perfect crystal, and the semilocal search for the defect's structures."]}}